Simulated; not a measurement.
{"material": "amorphous HfAl₂O₅", "defect": "V in place of Hf", "method": "These results are calculated by density functional theory, in the hybrid HSE06 unless a key names another functional. The film is modelled by 6 periodic cells, with no surface, which were chosen from 8 for a low energy and a wide gap. First the learned potential PET-MAD-S 1.6 quenched them from the melt at about 70 K/ps, with springs to keep hot anions from pairing. r²SCAN then aged each by keeping whichever of over 100 local disturbances lowered it, and r²SCAN+rVV10 relaxed it to zero stress. Plain r²SCAN then relaxed its atoms once more. Each site is a random Hf atom of a cell. The film only relaxes about the defect, and isn't melted or annealed with it, so an impurity that was there during growth may be bonded otherwise. Our plane-wave PAW DFT code relaxed each charge at fixed volume and spin, first in r²SCAN (500 eV) from distorted starts and from the neighbouring charges' structures, and then in HSE06 (450 eV) from the best of those, at the k-point (¼, ¼, ¼), with Γ too for the band edges. Spin–orbit coupling and zero-point motion are left out. Charged cells have Kumagai and Oba's correction, and vertical levels that of Gake et al., both in our own code, with the film's dielectric constants from perturbation theory in r²SCAN, at Γ in one to three of its cells.", "known_error": "In our tests, mostly on vacancies, H and main-group guests in oxides and nitrides, a site's thermodynamic level in HSE06 moved by 0.05 eV in VASP at the same structures (root mean square), by 0.2 in a cell four times as large, and by 0.2 with 60% more starts, which moved a mean of six sites by 0.1. Most hardly moved, and a few by 1 eV or more. Those starts moved HSE06's vertical levels by 0.4 eV, and formation energies in both HSE06 and r²SCAN by 0.2, apart from two sites in Si₃N₄. Where we compared them, HSE06's gaps of such cells lay from about 1.5 eV under measured ones (SiO₂ and AlN) to about 1 over (Nb₂O₅), so whether a level near an edge is in a real film's gap isn't settled.", "check_against_measurements": "In HSE06, eleven vertical levels in amorphous oxides were 0.9 eV from measured absorption, photoemission and detrapping energies (root mean square), which misses our bar of 0.6, though an absorption also has the attraction that these leave out. The error in a change was 1.2 eV, against 2.1 for predicting none. HSE06's thermodynamic levels in two silicate glasses failed against redox potentials in melts: under 80% of pairs were in order, and changes were worse than predicting none. A melt compensates each charge and these cells don't, and the errors follow the defect's charge, by about 1 eV for each unit.", "definitions": "A level is the Fermi level at which two relaxed charges are equal in energy, whatever barrier lies between them. A vertical level keeps the atoms of its first charge, and has no attraction between electron and hole. Each method's edges are its own highest filled and lowest empty levels of the same cell with nothing added. They can be tail states, and they and the film's own traps can lie on the miscoordinated atoms that a fast quench leaves. U is the level at which a charge gains an electron less that at which it loses one. It is given only at sites where every carrier is on or beside the defect, and the spin on the V changes in both steps with no bond between anions made or broken, so its mean needn't be the difference of the mean levels. A carrier counts as spread if under about half of it lies in a sphere of 15 atoms' volume. So small a cell can't hold a shallow, hydrogen-like state. A state with no unpaired electron is spin-restricted. Each method has its own state of each charge, which is the lowest that it found, except that one with a spread carrier has to be 0.7 eV lower to count, and one with a carrier trapped elsewhere 0.5 eV. Charges that weren't tried can be lower, as the film itself can trap further carriers. A bond is any contact within 0.45 Å of the covalent radii's sum that no third atom bridges at over 80°. Formation energies have the Fermi level at the method's own valence edge, and exchange atoms with bcc V and hcp Hf. They leave out what the glass itself gained, where undoing the defect shows a gain. If the V held all the change, its formal valence would be the charge plus 4. An atom's spin or share is that in its Voronoi cell.", "charges_tried": ["+1", "0", "−1", "−2"], "site": "6 of 6", "place_angstrom": [4.91, 0.54, 5.57], "bonds_of_the_Hf_that_was_there_in_r2scan": "O at 2.06, O at 2.07, O at 2.12, O at 2.15, O at 2.17, O at 2.19, O at 2.42 Å", "the_host_cells_atoms_by_number_of_bonds_in_r2scan": {"Al": {"4": 12, "5": 16}, "Hf": {"5": 1, "6": 6, "7": 6, "8": 1}, "O": {"2": 1, "3": 59, "4": 10}}, "structure_before_relaxing_made_from_the_r2scan_host": {"lattice_angstrom": [[10.791, 0.1, -0.042], [0.098, 10.955, 0.252], [-0.041, 0.252, 10.757]], "positions_angstrom": {"Al1": [6.26, 1.24, 0.0], "Al2": [2.2, 8.17, 2.0], "Al3": [8.25, 2.68, 8.55], "Al4": [1.73, 4.39, 8.65], "Al5": [5.03, 7.85, 1.93], "Al6": [6.22, 3.87, 6.17], "Al7": [8.32, 8.06, 10.44], "Al8": [5.21, 2.36, 2.54], "Al9": [2.79, 6.66, 9.93], "Al10": [5.79, 10.55, 2.61], "Al11": [7.37, 8.32, 4.0], "Al12": [9.44, 3.88, 0.47], "Al13": [7.8, 1.38, 5.52], "Al14": [8.97, 5.98, 2.09], "Al15": [10.79, 7.15, 8.44], "Al16": [3.87, 10.4, 11.01], "Al17": [1.21, 5.73, 1.28], "Al18": [8.58, 11.52, 2.58], "Al19": [5.78, 8.23, 9.68], "Al20": [8.44, 5.61, 4.8], "Al21": [10.71, 4.69, 6.47], "Al22": [3.26, 4.06, 3.18], "Al23": [4.01, 8.1, 4.74], "Al24": [6.09, 8.08, 6.47], "Al25": [4.8, 5.66, 8.22], "Al26": [1.66, 9.48, 9.8], "Al27": [0.92, 7.46, 5.62], "Al28": [5.47, 5.59, 3.84], "Hf29": [10.23, 8.89, 2.64], "Hf30": [9.37, 9.44, 5.95], "Hf31": [7.17, 10.64, 8.34], "Hf32": [10.33, 0.57, 7.71], "Hf33": [10.05, 2.88, 3.55], "Hf34": [2.32, 0.38, 2.7], "Hf35": [3.43, 1.25, 8.37], "Hf36": [2.83, 5.14, 5.9], "Hf37": [5.97, 4.76, 0.58], "Hf38": [10.67, 1.09, 0.13], "Hf39": [1.71, 1.91, 5.59], "Hf40": [2.41, 3.09, 0.57], "Hf41": [7.77, 5.65, 8.47], "O42": [0.86, 5.72, 5.5], "O43": [2.72, 6.77, 0.94], "O44": [7.21, 1.45, 9.35], "O45": [5.57, 7.2, 4.8], "O46": [9.09, 5.53, 6.43], "O47": [10.81, 8.14, 6.98], "O48": [5.6, 0.9, 3.52], "O49": [2.68, 7.49, 5.71], "O50": [5.9, 4.79, 9.34], "O51": [7.29, 10.73, 6.12], "O52": [8.58, 4.13, 9.64], "O53": [1.34, 9.62, 2.91], "O54": [8.56, 1.6, 7.09], "O55": [5.67, 6.25, 2.12], "O56": [6.11, 2.66, 1.03], "O57": [10.48, 11.08, 5.95], "O58": [9.45, 4.78, 3.56], "O59": [13.15, 9.38, 0.61], "O60": [-0.23, 8.3, 4.61], "O61": [5.24, 0.49, 7.6], "O62": [3.12, 10.33, 9.27], "O63": [6.23, 6.52, 7.42], "O64": [3.43, 2.3, 2.33], "O65": [1.74, 5.21, 10.32], "O66": [4.63, 0.95, 10.21], "O67": [6.18, 8.89, 2.85], "O68": [10.48, 3.11, 5.49], "O69": [4.88, 9.38, 5.66], "O70": [2.99, 0.43, 4.6], "O71": [7.94, 4.74, 1.31], "O72": [0.72, 7.22, 2.28], "O73": [6.04, 8.93, 8.05], "O74": [3.65, 8.19, 3.02], "O75": [0.9, 1.64, 3.52], "O76": [6.84, 4.92, 4.86], "O77": [8.54, 1.55, 3.9], "O78": [2.66, 2.94, 9.29], "O79": [6.27, 2.23, 5.59], "O80": [9.27, 2.2, 1.54], "O81": [0.21, 5.32, 8.19], "O82": [8.55, 9.76, 3.69], "O83": [9.18, 7.19, 9.13], "O84": [7.08, 11.22, 1.61], "O85": [5.12, 3.91, 3.25], "O86": [10.29, 5.37, 1.04], "O87": [3.62, 1.88, 6.47], "O88": [7.38, 3.86, 7.48], "O89": [9.89, 10.69, 1.68], "O90": [5.02, 8.71, 0.38], "O91": [1.57, 3.71, 6.96], "O92": [3.66, 5.63, 4.08], "O93": [1.4, 7.78, 9.37], "O94": [8.26, 6.88, 3.54], "O95": [2.59, 3.49, 4.71], "O96": [9.1, 9.95, 7.92], "O97": [0.3, 10.55, 9.79], "O98": [7.71, 8.2, 5.74], "O99": [4.42, 7.06, 9.39], "O100": [9.05, 7.74, 1.29], "O101": [0.27, 3.23, 10.95], "O102": [1.8, 1.01, 0.75], "O103": [1.81, 4.34, 2.19], "O104": [6.94, 6.92, 10.24], "O105": [2.96, 5.63, 8.12], "O106": [7.37, 9.47, 10.03], "O107": [9.83, 1.94, 9.12], "O108": [1.49, 0.99, 7.46], "O109": [4.17, 10.64, 2.01], "O110": [4.07, 4.28, 0.65], "O111": [4.7, 4.6, 6.67], "V112": [4.91, 0.54, 5.57]}}, "gap_in_hse06_ev": 5.51, "gap_in_r2scan_ev": 4.44, "levels": [{"charges": "+1/0", "above_valence_edge_in_hse06_ev": 1.61, "below_conduction_edge_in_hse06_ev": 3.89, "above_valence_edge_in_r2scan_ev": 1.32}, {"charges": "0/−1", "above_valence_edge_in_hse06_ev": 2.4, "below_conduction_edge_in_hse06_ev": 3.11, "above_valence_edge_in_r2scan_ev": 1.96}, {"charges": "−1/−2", "above_valence_edge_in_hse06_ev": 4.7, "below_conduction_edge_in_hse06_ev": 0.8, "above_valence_edge_in_r2scan_ev": 3.99}], "vertical_levels": [{"from_charge": "+1", "to_charge": "0", "above_valence_edge_in_hse06_ev": 2.74, "below_conduction_edge_in_hse06_ev": 2.77}, {"from_charge": "0", "to_charge": "+1", "above_valence_edge_in_hse06_ev": 0.51, "below_conduction_edge_in_hse06_ev": 5.0}, {"from_charge": "0", "to_charge": "−1", "above_valence_edge_in_hse06_ev": 3.99, "below_conduction_edge_in_hse06_ev": 1.52}, {"from_charge": "−1", "to_charge": "0", "above_valence_edge_in_hse06_ev": 1.17, "below_conduction_edge_in_hse06_ev": 4.34}, {"from_charge": "−1", "to_charge": "−2", "above_valence_edge_in_hse06_ev": 5.91, "below_conduction_edge_in_hse06_ev": -0.4, "notes_on_hse06": ["Here it lies within the conduction band."]}, {"from_charge": "−2", "to_charge": "−1", "above_valence_edge_in_hse06_ev": 3.21, "below_conduction_edge_in_hse06_ev": 2.3}], "u_by_charge_in_hse06_ev": {"0": 0.79, "−1": 2.3}, "states_in_hse06": [{"charge": "+1", "unpaired_electrons": 0, "lowest_of_the_charges_tried_at_fermi_levels": "below 1.61 eV", "formation_energy_in_r2scan_ev": 3.25, "correction_included_in_hse06_ev": -0.04, "bonds_of_the_added_V": "O at 1.75, O at 1.80, O at 1.84, O at 1.93, O at 2.07, O at 2.12 Å", "unpaired_electrons_tried_in_either_method": [0], "starts": {"HSE06": 1, "r²SCAN": 7}, "largest_force_ev_per_angstrom": 0.011, "relaxed_positions_of_atoms_that_moved_over_0.15_angstrom": {"Al10": [5.74, 10.59, 2.75], "Al23": [3.96, 8.32, 4.78], "Al24": [6.3, 7.8, 6.53], "O45": [5.43, 7.35, 5.03], "O48": [5.48, 0.97, 3.63], "O49": [2.66, 7.64, 5.71], "O51": [7.51, 10.55, 6.07], "O61": [5.15, 0.38, 7.23], "O63": [6.31, 6.36, 7.5], "O69": [4.71, 9.91, 5.37], "O70": [2.97, 0.63, 4.61], "O73": [6.01, 8.86, 7.91], "O98": [7.82, 8.03, 5.69], "V112": [4.68, 0.66, 5.51]}}, {"charge": "0", "unpaired_electrons": 1, "carriers": "on or beside the defect", "lowest_of_the_charges_tried_at_fermi_levels": "above 1.61 eV and below 2.40 eV", "formation_energy_in_r2scan_ev": 4.57, "bonds_of_the_added_V": "O at 1.81, O at 1.87, O at 1.95, O at 2.05, O at 2.12, O at 2.18 Å", "atoms_with_most_spin": [{"atom": "V112", "spin": 0.98}], "unpaired_electrons_tried_in_either_method": [1], "starts": {"HSE06": 1, "r²SCAN": 8}, "largest_force_ev_per_angstrom": 0.036, "relaxed_positions_of_atoms_that_moved_over_0.15_angstrom": {"Al10": [5.75, 10.58, 2.75], "Al23": [3.96, 8.3, 4.77], "Al24": [6.25, 7.84, 6.51], "O45": [5.41, 7.29, 5.01], "O51": [7.48, 10.6, 6.09], "O61": [5.2, 0.45, 7.36], "O63": [6.31, 6.4, 7.49], "O69": [4.74, 9.8, 5.35], "V112": [4.76, 0.59, 5.54]}}, {"charge": "−1", "unpaired_electrons": 2, "carriers": "on or beside the defect", "lowest_of_the_charges_tried_at_fermi_levels": "above 2.40 eV and below 4.70 eV", "formation_energy_in_r2scan_ev": 6.52, "correction_included_in_hse06_ev": 0.33, "bonds_of_the_added_V": "O at 2.00, O at 2.00, O at 2.11, O at 2.12, O at 2.15, O at 2.17 Å", "atoms_with_most_spin": [{"atom": "V112", "spin": 1.87}], "unpaired_electrons_tried_in_either_method": [0, 2], "starts": {"HSE06": 1, "r²SCAN": 11}, "largest_force_ev_per_angstrom": 0.022, "relaxed_positions_of_atoms_that_moved_over_0.15_angstrom": {"O51": [7.46, 10.65, 6.16]}}, {"charge": "−2", "unpaired_electrons": 3, "carriers": "on or beside the defect", "lowest_of_the_charges_tried_at_fermi_levels": "above 4.70 eV", "formation_energy_in_r2scan_ev": 10.52, "correction_included_in_hse06_ev": 0.95, "bonds_of_the_added_V": "O at 2.08, O at 2.13, O at 2.17, O at 2.21, O at 2.26, O at 2.32 Å", "atoms_with_most_spin": [{"atom": "V112", "spin": 2.7}], "unpaired_electrons_tried_in_either_method": [1, 3], "starts": {"HSE06": 1, "r²SCAN": 12}, "largest_force_ev_per_angstrom": 0.034, "relaxed_positions_of_atoms_that_moved_over_0.15_angstrom": {"O45": [5.64, 7.19, 4.66], "O51": [7.43, 10.66, 6.15], "O61": [5.34, 0.61, 7.74], "O70": [2.63, 0.27, 4.59], "V112": [5.17, 0.52, 5.67]}}]}